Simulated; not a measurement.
{"formula": "K3ErSi3O8(OH)2", "space_group": "Pnma", "property": "point defect", "of": {"defect": "Eu on Er's site"}, "method": {"name": "r²SCAN supercell at one k-point, searched from several starting structures in PBEsol, corrected for its size, and set against HSE06's band edges", "program": "VASP 6.6.1, with our DFT code for the band edges and the permittivity, and pydefect 0.10.1 for the correction", "known_error": "Levels of a 4f shell weren't checked against measurement, but in r²SCAN Eu's lay 1.1 and 2.9 eV nearer the valence band, in two crystals, than an empirical model of spectra puts them; formation energies were 0.5 eV off for Schottky and Frenkel pairs, nearly all in halides, and a like calculation of neutral oxygen vacancies was 0.8 eV off."}, "notes": ["Charges from +2 to −2 were calculated, in a supercell of 152 atoms whose images lie 11.7 Å apart. There, at one mean-value k-point, away from Γ, VASP relaxed 17 defect structures with PBEsol, and then, with r²SCAN, the best at each charge that the defect held. A relaxation stops, often at its first step in the second functional, once it is predicted to gain under 4 meV more in the first or 8 meV in the second, and that gain is counted. One that runs out of steps may have up to 50 meV left. The size correction (after Kumagai and Oba) uses a static permittivity of 6.5 to 12.2 by axis.", "Each charge's spin was set by Hund's rule. An electron that might trap itself beside it wasn't sought. Only the nearest neighbours are listed, so longer bonds may be left out.", "The remaining notes are on the crystal's structure and ground state.", "Er is calculated as trivalent, with its 4f electrons held in the core, so their moment and levels are left out. Its PAW file is pslibrary's, regenerated with an added f projector that was set by agreement with VASP.", "The gap in r²SCAN is usually too narrow, but the 4f levels that are left out, above all Pr's and Tb's, can really lie inside a wide gap, and make the real one narrower still."], "caution": "Some of these results are doubtful; see the notes after them.", "structure": {"cell": {"a": 13.141, "b": 13.466, "c": 5.846}, "sites": [["K", "4c", 0.1273, 0.25, 0.0815], ["K", "8d", 0.1379, 0.0151, 0.4135], ["Er", "4c", 0.4596, 0.25, 0.9135], ["H", "8d", 0.0713, 0.0619, 0.8859], ["Si", "4c", 0.2474, 0.25, 0.5853], ["Si", "8d", 0.0986, 0.6035, 0.9126], ["O", "4c", 0.1261, 0.25, 0.5756], ["O", "4c", 0.2962, 0.25, 0.8351], ["O", "8d", 0.0313, 0.6307, 0.1354], ["O", "8d", 0.0429, 0.6305, 0.6765], ["O", "8d", 0.1305, 0.0166, 0.9133], ["O", "8d", 0.2128, 0.6532, 0.9336]], "relaxed_in": "r²SCAN", "starting_structure": "a calculated one from the Materials Project"}, "values": {"stable_charges": null, "transition_levels": null, "formation_energy_with_fermi_level_at_valence_band_top_eV": null, "formation_energy_with_fermi_level_in_mid_gap_eV": null}, "ground_state": {"method": "r²SCAN", "program": "our DFT code", "energy_above_hull_meV_per_atom": 0, "magnetic_order_without_4f_moments": "none"}, "notes_on_the_results": {"notes": ["The band edges are HSE06's, by our DFT code, 6.5 eV apart. Aligned by the mean electrostatic potential, HSE06's valence-band top lies 0.81 eV below r²SCAN's, and its conduction-band bottom 0.24 eV above r²SCAN's, whose gap is 5.49 eV with the supercell's settings. The 4f electrons of Er are held in the core, so any band edge, level or trapping that they would bring is left out. Unless it is said below, a deep level stays put while those edges move, so its depth changes by that edge's shift.", "The defect's levels aren't settled, since at a charge of +2 and +1 a run didn't finish or didn't settle.", "The study goes on without counting those runs of the defect, so none of the numbers below is settled. That leaves no calculated state at a charge of +2, though one there may be stable. It may lie far lower, so any formation energy below may be far too high, and any charge beyond those that were calculated is a guess. As the Fermi level rises through the gap, the defect's charge goes from +1 to 0, then −1. (+1/0) lies 0.94 eV above the valence-band top and 5.59 eV below the conduction-band bottom. (0/−1) lies 4.92 eV above the valence-band top and 1.62 eV below the conduction-band bottom.", "At a charge of 0, with six unpaired electrons and 98% of the atoms' spin on one Eu, it has 6 O at 2.25 to 2.35 Å, where Er had 6 O at 2.19 to 2.29 Å. At a charge of −1, with seven unpaired electrons and 99% of the atoms' spin on one Eu, it has 6 O at 2.34 to 2.50 Å, where Er had 6 O at 2.19 to 2.29 Å. At a charge of +1, with five unpaired electrons and 87% of the atoms' spin on one Eu, it has 6 O at 2.20 to 2.31 Å, where Er had 6 O at 2.19 to 2.29 Å.", "Formation energy, not settled: −0.05 eV with the Fermi level in mid-gap (−0.99 eV at the valence-band top and −1.67 eV at the conduction-band bottom), under the conditions of growth that favour the defect most, with chemical potentials, counted from the elements at 0 K, of −7.04 eV for Eu and −9.30 eV for Er, in equilibrium with solid K₃EuSi₃O₈(OH)₂ from the Materials Project. Where the energy is below zero, the defect would form until it had moved the Fermi level.", "At a charge of −1 the defect can capture a hole from the valence-band top, which frees 4.92 eV. Its luminescence isn't settled, since its levels aren't, so these numbers are only for information. The atoms then move, by 2.7 amu^½ Å in mass-weighted distance, and give 1.09 eV to phonons, so the emission peaks at 3.82 eV. Of that relaxation, 0.42 eV is the correction for the cell's size, mostly for the ions' polarisation beyond it. The motion and its forces are only those within the cell. By the forces that set off that motion, the phonons' mean energy is 79 meV, and so the Huang–Rhys factor is 14. That makes the band 0.69 eV wide at half its height in the cold, and 0.73 eV at 300 K. The two states' parabolas cross 3.3 eV up, which is the classical barrier to capture without light. Any error in HSE06's gap passes into these energies.", "At a charge of +2 and +1 at least one starting structure didn't settle, or rearranged the whole cell, and is left out. Where Eu has a partly filled d or f shell, its levels are less sure, since r²SCAN misplaces such a shell. Spin–orbit coupling is left out, though it is strong in the f shell of Eu."]}, "run_times": {"this_property": ["Our DFT code, r²SCAN single point (76 atoms, 8 k-points): 34 s on 4 vCPUs (AMD EPYC).", "Our DFT code, HSE06 single point (76 atoms, 6 k-points): 3.7 min on 32 vCPUs (AMD EPYC).", "Our DFT code, r²SCAN single point with band energies (76 atoms, 45 k-points, bands at 4 k-points): 25 s on 16 vCPUs (AMD EPYC).", "Our DFT code, r²SCAN DFPT Γ-point phonons, permittivity and Born charges with their ground state (76 atoms, 8 k-points): 67 min on 16 vCPUs (AMD EPYC).", "pydefect, finite-size charge corrections, 15 runs: 2 to 5 s each on 4 vCPUs, summing to 41 s.", "Its runs, timed or not, include those on the perfect crystal, and any on an element, but not those behind its hull of competing phases."]}}